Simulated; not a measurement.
{"formula": "Sc4CoCu2Ga", "space_group": "R-3m", "property": "relaxed structure and formation energy", "method": {"name": "r²SCAN", "program": "dft", "known_error": "On magnetic metals in our tests, it missed measured formation enthalpies by 0.08 eV per atom and volumes by 2% on average. Its competing phases and elements may have used any of our builds. Put on one zero, their energies agreed within 0.13 meV per atom in nine of ten, but about one magnetic run in fifty ended in another state."}, "notes": ["A learned potential took the relaxation's first steps, and DFT finished it. No distortion of lower symmetry was looked for, except any that an order of spins or orbitals brings, so the crystal may be unstable against one.", "The hull is built from a list of measured and predicted phases of these elements, in the same method. Most of those were relaxed by a learned potential and then loosely by DFT, which in a few left the potential's cell as it was.", "In our tests the cohesive energies of 22 transition metals missed by 0.4 eV per atom on average, and a compound carries its elements' errors in proportion.", "The states at the Fermi level are averaged over about 0.1 eV.", "A label such as Sc1 counts that element's sites, in the structure's order.", "The formation energy is relative to hcp Sc (ferromagnetic in r²SCAN, unlike the real metal; the moments lower that metal by about 40 meV per Sc atom), ferromagnetic fcc Co (lower in r²SCAN than its usual form), fcc Cu and α-Ga.", "Our list of phases has no other structure of this formula, so none was compared.", "r²SCAN puts the magnetic metals Cr, Fe and Co too low in energy beside many of their compounds, so one that has been made can seem unstable, most of all where that element is among its competing phases. In our tests, the formation energies of CoSb, Co₂P, Zr₂Co, HfCo₂, FeGe, FeSi and Cr₃Si lay about 0.1 to 0.2 eV per atom above measured ones, but those of Pt's alloys with Cr or Fe (CrPt₃, FePt, FePt₃ and Fe₃Pt) lay about as far below.", "r²SCAN can give a metal moments that are too large, or that the real one lacks, and can choose the wrong order."], "values": {"formation_energy_eV_per_atom": -0.379, "energy_above_hull_meV_per_atom": 22, "cohesive_energy_eV_per_atom": 4.31, "band_gap_eV": 0.0, "states_at_fermi_level_per_eV_per_atom": 0.65, "unenhanced_sommerfeld_coefficient_mJ_per_K2_per_mol_of_atoms": 1.52, "density_g_per_cm3": 5.29, "volume_Å3_per_atom": 17.08, "magnetic_order": "ferrimagnetic", "kind_of_order_is_decided_in_this_method": true, "net_moment_μB_per_formula_unit": 0.08, "dimensions_of_bonding": 3, "is_polar": false, "nearest_neighbours_Å": {"Sc–Co": 2.7, "Sc–Cu": 2.74, "Sc–Ga": 2.85}, "neighbours": {"Sc1": "1 Co at 2.70 Å, 4 Cu (3 at 2.77 and 1 at 2.92 Å), 3 Ga at 2.85 Å and 6 Sc (3 at 3.23 and 3 at 3.38 Å)", "Sc2": "4 Cu (1 at 2.74 and 3 at 2.85 Å), 3 Co at 2.78 Å, 1 Ga at 2.91 Å and 6 Sc (3 at 3.14 and 3 at 3.23 Å)", "Co": "8 Sc (2 at 2.70 and 6 at 2.78 Å) and 6 Cu at 3.25 Å", "Cu": "8 Sc at 2.74 to 2.92 Å, 3 Ga at 3.24 Å and 3 Co at 3.25 Å", "Ga": "8 Sc (6 at 2.85 and 2 at 2.91 Å) and 6 Cu at 3.24 Å"}, "lowest_mixture_of_other_formulas": [{"formula": "ScCu", "space_group": "Pm-3m", "share_of_atoms": 0.5, "formation_energy_eV_per_atom": -0.27, "structure_is_from": "the Materials Project"}, {"formula": "Sc2CoGa", "space_group": "P4/mmm", "share_of_atoms": 0.5, "formation_energy_eV_per_atom": -0.531, "structure_is_from": "Alexandria"}], "energy_above_that_mixture_meV_per_atom": 22}, "structure": {"cell": {"a": 4.583, "c": 22.544}, "sites": [["Sc", "6c", 0, 0, 0.1198], ["Sc", "6c", 0, 0, 0.3708], ["Co", "3a", 0, 0, 0], ["Cu", "6c", 0, 0, 0.2493], ["Ga", "3b", 0, 0, 0.5]], "relaxed_in": "r²SCAN", "before_relaxation": {"source": "a calculated one from the Alexandria database", "space_group": "R-3m", "cell": {"a": 4.603, "c": 22.461}, "sites": [["Sc", "6c", 0, 0, 0.1182], ["Sc", "6c", 0, 0, 0.3699], ["Co", "3a", 0, 0, 0], ["Cu", "6c", 0, 0, 0.2458], ["Ga", "3b", 0, 0, 0.5]]}}, "run_times": {"relaxation_and_ground_state": ["The learned potential PET-OMat, first guess at the structure, which DFT may not use (8 atoms): 11 s on 4 vCPUs (AMD EPYC).", "r²SCAN single point, 4 runs: from 6 s (8 atoms, 256 k-points, light settings) to 21 s (16 atoms, 128 k-points, spin-polarised, light settings) on 4 vCPUs (AMD EPYC), summing to 50 s.", "r²SCAN single point, 7 runs (spin-polarised): from 13 s (16 atoms, 128 k-points, light settings) to 57 s (32 atoms, 256 k-points) on 16 vCPUs (AMD EPYC), summing to 2.6 min.", "r²SCAN relaxation (8 atoms, 256 k-points, spin-polarised, 6 steps): 14 s on 16 vCPUs (AMD EPYC).", "r²SCAN single point with band energies (8 atoms, 1,024 k-points, bands at 154 k-points, spin-polarised): 21 s on 16 vCPUs (AMD EPYC).", "Together these used 54 vCPU-minutes."]}}